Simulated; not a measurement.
{"subject": "AlP with Sn on 1.56% of the Al sites (3.8×10²⁰ cm⁻³)", "series": ["Dopants on 1.56% of the Al sites of AlP (3.8×10²⁰ cm⁻³)", "Sn on Al in AlP"], "host": {"name": "AlP", "space_group": "F-43m", "conventional_vectors_ang": {"a": [5.478, 0.0, 0.0], "b": [0.0, 5.478, 0.0], "c": [0.0, 0.0, 5.478]}, "about": "Its lattice was relaxed beforehand in our DFT code, with r²SCAN.", "conduction_edge_at": "X", "valence_edge_at": "Γ"}, "cell": {"about": "One neutral dopant in a periodic cell with the undoped lattice, so the dopants form an ordered array, all of them substitutional, with no pairs, clusters or compensating defects. It doesn't show whether so much can be dissolved, or how much of it would be active in a real sample. In particular, one neutral dopant can't form a negative DX centre by taking another's electron.", "formula": "Al63P64Sn", "nearest_dopants_apart_ang": 15.5, "vectors_ang": [[0.0, 10.957, 10.957], [10.957, 0.0, 10.957], [10.957, 10.957, 0.0]]}, "structure": {"method": "r²SCAN in VASP 6.6.1 (our patched build), on a k-mesh of 3×3×3, through Γ, with our own optimiser. PBEsol first relaxed 6 starts with no symmetry in a cell of 64 atoms: the dopant on its site, with its neighbours moved out or in, with a bond broken in either of two ways, and shaken. r²SCAN then relaxed the lowest few there, each with the symmetry that it nearly had, and the best once more with no symmetry and a bond stretched. The lowest, and up to three others that might be lower at this concentration, were then relaxed in this cell. A form with less symmetry is taken only if it's lower by about 0.03 eV. In r²SCAN, a dopant whose valence differs from the replaced atom's began with a moment, and unless one is given lost it, or was lower without it. A hybrid's own relaxation, which wasn't run, might trap a carrier that this leaves free.", "site": "Al site, beside 4 P", "point_group": "-43m", "keeps_the_site's_symmetry": true, "dopant's_move_ang": 0.0, "bonds_ang": ["P 2.505", "P 2.505", "P 2.505", "P 2.505"], "the_replaced_atom's_bonds_ang": ["P 2.372", "P 2.372", "P 2.372", "P 2.372"], "atoms_near_the_dopant_ang": ["Sn 0.000 0.000 0.000", "P 1.447 -1.447 -1.447", "P -1.447 1.447 -1.447", "P -1.447 -1.447 1.447", "P 1.447 1.447 1.447", "Al 2.775 2.775 -0.022", "Al -2.775 -2.775 -0.022", "Al 2.775 -0.022 2.775", "Al 0.022 -2.775 2.775", "Al -2.775 -0.022 -2.775", "Al 0.022 2.775 -2.775", "Al -0.022 2.775 2.775", "Al -2.775 0.022 2.775", "Al -2.775 2.775 0.022", "Al -0.022 -2.775 -2.775", "Al 2.775 0.022 -2.775", "Al 2.775 -2.775 0.022"]}, "lattice_strain": {"method": "r²SCAN in VASP 6.6.1 (our patched build): the doped cell's stress, less the undoped cell's and corrected for the plane waves' cutoff and the forces left on its atoms, over the host's stiffness. This is the strain that would free the cell, to first order, averaged over the dopant's orientations. It includes the free carriers' own effect. The bands below are at the undoped lattice, and the gap's further change is the undoped host's under this strain, in r²SCAN.", "known_error": "Against measured lattices, for 17 dopants in Si, Ge, diamond, GaAs, GaSb and two oxides, the median error in the strain over the dopants' density was 0.25 Å³, or 9%, with every sign right, which passed our check. In those oxides, Nb's in SrTiO₃ was 1% too large, and Sn's in In₂O₃ 37% too small. It has no layered host.", "mean_linear_strain_percent": 0.074, "linear_strain_over_the_dopants'_density_ang3": 1.94, "gap's_further_change_eV": 0.004}, "bands": {"method": "Each method is a self-consistent run in VASP 6.6.1 (our patched build) on the structure above, with a Gaussian smearing of 0.08 eV and no spin–orbit coupling. Our own script unfolds its orbitals by projecting them on the host's Bloch states. A doped cell's band edge is where most of the weight of the host's edge state has gone, so the dopant's own states may lie in the gap beyond it. Where the dopant splits degenerate states, an edge or valley is the mean of those that fold onto one k-point of the cell. Changes are from the same cell with no dopant, and an edge's own shift is against the mean potential at the cores of the host's atoms beyond the dopant's neighbours. A share on an atom is that of the weight within all the atoms' spheres. Carriers count as free where over half of their orbital (or 35%, if that gives a whole number of them) lies on the host's few states nearest the edge, or nearly all on its nearest dozen, and the edge itself holds some. Two filled orbitals that share one such state evenly count as one. The plane waves reach 330 eV, with the PAW files Al_GW, P_GW and Sn_d. The undoped host's Fermi surface for that many carriers comes from fine k-meshes of its primitive cell, in the same method, at 0 K, and gives the rigid bands' values. The unfolded band's shift and slope at 2 pairs of k-points then give the values with the dopant, and those with the same carriers in a uniform background in its place. Those points lie away from the array's Bragg planes, on HSE06's surface for the nearest of 0.5, 1, 2 or 3 carriers in the cell. An ordered array also slows an orbital just by mixing in the host's states that it folds nearby, as a random alloy wouldn't. So the slope is divided by that which the same mixture of up to 14 of the nearest would have in the rigid bands. The Fermi level and the edges keep the array's repulsion between those states, except among nearly level ones, whose mean is taken. The optical mass is ne²/ε₀ωp², with ωp unscreened, so a measured plasma edge lies lower by about √ε∞. It has no enhancement by phonons. None of these functionals has the carriers' dynamical screening, which narrows a real doped crystal's gap, and only the hybrid has part of their exchange.", "known_error": "The masses missed our check against measured plasma energies: for 10 pairs of host and dopant, HSE06's median error was 32%, and the meta-GGAs' 19 to 34%. In HSE06, Mo in In₂O₃ got no mass, and counts as a miss. P in Ge was within 1%, Sn in In₂O₃ about 10% too light, C in GaAs 45% too heavy, and Nb in SrTiO₃ 65% too light. Two labs' masses for Al in ZnO themselves differ by a factor of 1.8. The rise of the absorption edge, or of the Fermi level over the valence edge, missed our check: for 10 donors in oxides and GaN, HSE06's was always above the measured one, by a median of 0.24 eV, or 82%, and the meta-GGAs' by 0.23 to 0.29 eV. It had the right order in 39 of the 41 pairs of one lab's samples that differ by over 0.05 eV. The gap's narrowing by carriers missed our check: for Si in β-Ga₂O₃ and Zn in GaAs, HSE06 gave only about 12% of that inferred from measurements, and the meta-GGAs about 5%. In our tests on F in ZnO and Al in Si, a cutoff of 620 eV with finer grids moved the meta-GGAs' change of gap, Fermi level and mass by at most 1%. For Al in 54 atoms of Si, a finer k-mesh moved HSE06's by 3%, 1% and under 1%. The array's shape matters. For 147 dopants in two shapes of cell, scaled to one concentration, r²SCAN's change of gap differed by a median of 0.012 eV (28% of it), and for one in ten by over 0.04 eV, or more than its own size. Between two shapes of cell, for 120 donors and acceptors in r²SCAN, the dopant's effect on the Fermi level differed by a median of 0.006 eV (2% of its depth), and for one in ten by over 0.04 eV (9%). Its effect on the mass differed by under 4% of the mass for nine in ten.", "HSE06, a screened hybrid": {"k_mesh": "2×2×2, through Γ", "spin": "It was run without spin.", "outcome": "Each dopant gives 1 free electron to the host's conduction band, or 3.8×10²⁰ cm⁻³.", "undoped_gap_eV": 2.286, "gap_change_eV": -0.032, "conduction_edge": {"shift_eV": -0.05, "weight_kept_percent": 99, "on_the_dopant_percent": 2.8}, "valence_edge": {"shift_eV": -0.018, "weight_kept_percent": 99, "on_the_dopant_percent": 0.3}, "free_electrons": {"with_the_dopant": {"fermi_level_above_the_conduction_edge_eV": 0.237, "fermi_level_above_the_valence_edge_eV": 2.491, "optical_mass_in_electron_masses": 0.375, "unscreened_plasma_energy_eV": 1.18}, "undoped_in_a_uniform_background": {"gap_change_eV": -0.024, "fermi_level_above_the_conduction_edge_eV": 0.245, "optical_mass_in_electron_masses": 0.369, "unscreened_plasma_energy_eV": 1.19}, "undoped_with_rigid_bands": {"fermi_level_above_the_conduction_edge_eV": 0.241, "optical_mass_in_electron_masses": 0.373, "unscreened_plasma_energy_eV": 1.19, "states_at_the_fermi_level_per_eV_cm3": 2.6e+21}}, "band_at_the_fermi_surface": {"slope_over_the_undoped_band's": 0.99, "at_each_pair_of_k_points": [0.99, 1.0], "with_only_the_seven_nearest_put_down_to_the_array": 0.99, "with_the_array's_own_slowing": 0.99, "weight_kept_percent": 98, "on_the_dopant_percent": 3.9, "mostly_in_its_shell": "p", "on_the_replaced_atom_when_undoped_percent": 0.8}}, "r²SCAN, a meta-GGA": {"k_mesh": "5×5×5, through Γ", "spin": "It was run without spin.", "outcome": "Each dopant gives 1 free electron to the host's conduction band, or 3.8×10²⁰ cm⁻³.", "undoped_gap_eV": 1.933, "gap_change_eV": -0.015, "conduction_edge": {"shift_eV": -0.034, "weight_kept_percent": 99, "on_the_dopant_percent": 3.0}, "valence_edge": {"shift_eV": -0.019, "weight_kept_percent": 99, "on_the_dopant_percent": 0.3}, "free_electrons": {"with_the_dopant": {"fermi_level_above_the_conduction_edge_eV": 0.225, "fermi_level_above_the_valence_edge_eV": 2.144, "optical_mass_in_electron_masses": 0.394, "unscreened_plasma_energy_eV": 1.15}, "undoped_in_a_uniform_background": {"gap_change_eV": -0.005, "fermi_level_above_the_conduction_edge_eV": 0.234, "optical_mass_in_electron_masses": 0.385, "unscreened_plasma_energy_eV": 1.17}, "undoped_with_rigid_bands": {"fermi_level_above_the_conduction_edge_eV": 0.234, "optical_mass_in_electron_masses": 0.385, "unscreened_plasma_energy_eV": 1.17, "states_at_the_fermi_level_per_eV_cm3": 2.7e+21}, "rigid_bands'_change_with_spin_orbit_coupling": {"fermi_level's_depth_eV": 0.0, "optical_mass_percent": 0}}, "band_at_the_fermi_surface": {"slope_over_the_undoped_band's": 0.98, "at_each_pair_of_k_points": [0.97, 0.98], "with_only_the_seven_nearest_put_down_to_the_array": 0.98, "with_the_array's_own_slowing": 0.97, "weight_kept_percent": 97, "on_the_dopant_percent": 4.6, "mostly_in_its_shell": "p", "on_the_replaced_atom_when_undoped_percent": 0.8}}, "TASK, a meta-GGA made for band gaps": {"k_mesh": "5×5×5, through Γ", "spin": "It was run without spin.", "outcome": "Each dopant gives 1 free electron to the host's conduction band, or 3.8×10²⁰ cm⁻³.", "undoped_gap_eV": 2.491, "gap_change_eV": -0.03, "conduction_edge": {"shift_eV": -0.049, "weight_kept_percent": 99, "on_the_dopant_percent": 3.1}, "valence_edge": {"shift_eV": -0.019, "weight_kept_percent": 99, "on_the_dopant_percent": 0.3}, "free_electrons": {"with_the_dopant": {"fermi_level_above_the_conduction_edge_eV": 0.23, "fermi_level_above_the_valence_edge_eV": 2.691, "optical_mass_in_electron_masses": 0.396, "unscreened_plasma_energy_eV": 1.15}, "undoped_in_a_uniform_background": {"gap_change_eV": -0.026, "fermi_level_above_the_conduction_edge_eV": 0.247, "optical_mass_in_electron_masses": 0.369, "unscreened_plasma_energy_eV": 1.19}, "undoped_with_rigid_bands": {"fermi_level_above_the_conduction_edge_eV": 0.245, "optical_mass_in_electron_masses": 0.372, "unscreened_plasma_energy_eV": 1.19, "states_at_the_fermi_level_per_eV_cm3": 2.5e+21}}, "band_at_the_fermi_surface": {"slope_over_the_undoped_band's": 0.94, "at_each_pair_of_k_points": [0.94, 0.94], "with_only_the_seven_nearest_put_down_to_the_array": 0.94, "with_the_array's_own_slowing": 0.92, "weight_kept_percent": 90, "on_the_dopant_percent": 7.9, "mostly_in_its_shell": "s", "on_the_replaced_atom_when_undoped_percent": 0.8}}, "LAK, a meta-GGA made for gaps and bonding": {"k_mesh": "5×5×5, through Γ", "spin": "It was run without spin.", "outcome": "Each dopant gives 1 free electron to the host's conduction band, or 3.8×10²⁰ cm⁻³.", "undoped_gap_eV": 2.399, "gap_change_eV": -0.015, "conduction_edge": {"shift_eV": -0.035, "weight_kept_percent": 99, "on_the_dopant_percent": 3.4}, "valence_edge": {"shift_eV": -0.02, "weight_kept_percent": 99, "on_the_dopant_percent": 0.3}, "free_electrons": {"with_the_dopant": {"fermi_level_above_the_conduction_edge_eV": 0.202, "fermi_level_above_the_valence_edge_eV": 2.585, "optical_mass_in_electron_masses": 0.432, "unscreened_plasma_energy_eV": 1.1}, "undoped_in_a_uniform_background": {"gap_change_eV": -0.001, "fermi_level_above_the_conduction_edge_eV": 0.214, "optical_mass_in_electron_masses": 0.417, "unscreened_plasma_energy_eV": 1.12}, "undoped_with_rigid_bands": {"fermi_level_above_the_conduction_edge_eV": 0.214, "optical_mass_in_electron_masses": 0.417, "unscreened_plasma_energy_eV": 1.12, "states_at_the_fermi_level_per_eV_cm3": 2.9e+21}}, "band_at_the_fermi_surface": {"slope_over_the_undoped_band's": 0.97, "at_each_pair_of_k_points": [0.96, 0.97], "with_only_the_seven_nearest_put_down_to_the_array": 0.96, "with_the_array's_own_slowing": 0.95, "weight_kept_percent": 95, "on_the_dopant_percent": 5.9, "mostly_in_its_shell": "p", "on_the_replaced_atom_when_undoped_percent": 0.9}}, "agreement": "The methods agree on the number of free carriers. At the undoped lattice the gap narrows in HSE06, r²SCAN, TASK and LAK. Against the rigid bands', the optical mass changes by no more than 8% in HSE06, r²SCAN, TASK and LAK."}, "run_times": ["PBEsol relaxation of a doped cell in VASP, 6 runs (64 atoms): 215 to 355 s each on 8 vCPUs (AMD EPYC, Intel Xeon).", "r²SCAN relaxation of a doped cell in VASP (64 atoms): 298 s on 16 vCPUs (Intel Xeon).", "r²SCAN relaxation of a doped cell in VASP, 2 runs (64 to 128 atoms): 633 to 768 s each on 32 vCPUs (AMD EPYC).", "r²SCAN bands of the doped cell in VASP (128 atoms): 2,115 s on 32 vCPUs (Intel Xeon).", "r²SCAN stress of the doped cell in VASP (128 atoms): 1,781 s on 32 vCPUs (AMD EPYC).", "r²SCAN stress of the undoped cell in VASP (128 atoms): 2,058 s on 32 vCPUs (AMD EPYC).", "r²SCAN bands of the undoped cell in VASP (128 atoms): 1,629 s on 32 vCPUs (AMD EPYC).", "r²SCAN bands of the undoped cell with carriers in a uniform background in VASP (128 atoms): 1,383 s on 32 vCPUs (Intel Xeon).", "TASK bands of the doped cell in VASP (128 atoms): 1,212 s on 32 vCPUs (AMD EPYC).", "TASK bands of the undoped cell in VASP (128 atoms): 1,895 s on 32 vCPUs (AMD EPYC).", "TASK bands of the undoped cell with carriers in a uniform background in VASP (128 atoms): 1,611 s on 32 vCPUs (AMD EPYC).", "LAK bands of the doped cell in VASP (128 atoms): 3,395 s on 32 vCPUs (Intel Xeon).", "LAK bands of the undoped cell in VASP (128 atoms): 1,322 s on 32 vCPUs (AMD EPYC).", "LAK bands of the undoped cell with carriers in a uniform background in VASP (128 atoms): 1,310 s on 32 vCPUs (Intel Xeon).", "HSE06 bands of the doped cell in VASP (128 atoms): 8,401 s on 32 vCPUs (AMD EPYC).", "HSE06 bands of the undoped cell in VASP (128 atoms): 6,559 s on 32 vCPUs (Intel Xeon).", "HSE06 bands of the undoped cell with carriers in a uniform background in VASP (128 atoms): 8,983 s on 32 vCPUs (AMD EPYC)."]}